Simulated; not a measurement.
{"formula": "PaHBr2", "space_group": "P6_3/mmc", "property": "band gap", "method": {"name": "HSE06, without phonons or spin–orbit coupling", "program": "dft", "known_error": "We have no test on such magnets, and in our tests on four magnetic dioxides of actinides HSE06 missed the measured gap by 0.3 eV on average."}, "notes": ["HSE06 with spin–orbit coupling isn't set up here for magnets.", "Spin–orbit coupling, which is left out, splits a partly filled f shell, and may change this gap markedly.", "The remaining notes are on the crystal's structure and ground state.", "Few compounds of Pa have been made, so a missing competing phase is likelier than usual.", "A partly filled 5f shell has several states in r²SCAN, and a calculation can end in one that is up to 0.1 eV per atom above the lowest, with another gap and another ranking of the magnetic orders. In our tests, r²SCAN's volumes for metals with moments on uranium, plutonium or americium ran from 6% too small to 15% too large.", "The ground state's moments on protactinium are the spins alone, without the orbital moments that spin–orbit coupling brings. The real moments on protactinium, and their order, may be quite different, and in many such metals they vanish.", "DFT can miss strong correlation in the 5f bands of protactinium, so the real states at the Fermi level may be quite different.", "Without a U, r²SCAN+rVV10 can turn an insulating oxide or halide with moments into a metal.", "r²SCAN+rVV10 can give a metal moments that are too large, or that the real one lacks, and can choose the wrong order."], "caution": "Some of these results are doubtful; see the notes after them.", "values": {"band_gap_eV": 0.21, "gap_type": "direct", "valence_top_at": "Γ", "conduction_bottom_at": "Γ", "least_direct_gap_eV": 0.21, "band_gap_with_spin_orbit_eV": null}, "structure": {"cell": {"a": 3.853, "c": 14.428}, "sites": [["Pa", "2b", 0, 0, 0.25], ["H", "2c", "1/3", "2/3", 0.25], ["Br", "4f", "1/3", "2/3", 0.6083]], "relaxed_in": "r²SCAN+rVV10", "starting_structure": "a calculated one from the Open Quantum Materials Database"}, "ground_state": {"method": "r²SCAN+rVV10", "program": "dft", "energy_above_hull_meV_per_atom": 0, "band_gap_eV": 0.0, "band_gap_with_spin_orbit_eV": 0.0, "magnetic_order": "ferromagnetic", "kind_of_order_is_decided_in_this_method": false}, "notes_on_the_results": {"notes": ["Both edges belong to the majority spin.", "HSE06's state is the lower of two that were found with the d or f orbitals filled differently, by 6 meV per atom.", "The remaining notes are on the crystal's structure and ground state.", "The magnetic order is undecided, since the lowest states are too close to rank with confidence."]}, "run_times": {"this_property": ["HSE06 single point with band energies, 3 runs (8 atoms, 98 k-points, spin-polarised): from 2.0 min (bands at 5 k-points) to 3.7 min (bands at 10 k-points) on 16 vCPUs (Intel Xeon), summing to 9.1 min.", "PBEsol+U single point, 2 runs (8 atoms, 16 k-points, spin-polarised): 10 to 14 s each on 4 vCPUs (Intel Xeon).", "PBEsol+U search for the lowest filling of the orbitals (8 atoms, 16 k-points, spin-polarised, light settings): 66 s on 4 vCPUs (Intel Xeon).", "Together these used 2.5 vCPU-hours."]}}